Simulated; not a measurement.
{"formula": "CsBa2Nb3O10", "space_group": "P4/mmm", "property": "refractive index and optical absorption", "method": {"name": "r²SCAN by independent particles, moved to HSE06's gap, without excitons, local fields, phonons or spin–orbit coupling", "program": "dft", "known_error": "In our tests on 54 crystals with direct gaps over 1.2 eV, it missed the refractive index measured below the gap by 3% on average, while Abbe numbers were about a quarter too high, and absorption near the edge was often only half the measured."}, "notes": ["The onsets share the error of HSE06's gap. In our tests on 25 oxides of early transition metals to which it gave 2 to 4 eV, HSE06 missed the measured gap, mostly an edge of absorption, by 0.4 eV on average, and was usually too wide.", "The remaining notes are on the crystal's structure and ground state.", "The gap in r²SCAN is typically 20 to 30% too narrow, by our tests."], "values": {"refractive_index_at_long_wavelengths": 2.08, "electronic_permittivity": 4.31, "refractive_index_at_589_nm": 2.14, "refractive_index_at_589_nm_by_polarisation": {"across c": 2.13, "along c": 2.15}, "birefringence_at_long_wavelengths": 0.025, "birefringence_at_589_nm": 0.014, "abbe_number": 24, "onset_of_direct_absorption_at_1_per_μm_eV": 3.77, "onset_above_band_gap_eV": 1.01, "onset_of_direct_absorption_at_10_per_μm_eV": 4.28, "direct_absorption_at_589_nm_per_μm": 0, "efficiency_of_an_ideal_solar_cell_0.5_μm_thick_by_direct_absorption_percent": 0.2}, "structure": {"cell": {"a": 3.977, "c": 15.78}, "sites": [["Cs", "1a", 0, 0, 0], ["Ba", "2g", 0, 0, 0.3566], ["Nb", "1d", 0.5, 0.5, 0.5], ["Nb", "2h", 0.5, 0.5, 0.2101], ["O", "2e", 0, 0.5, 0.5], ["O", "2h", 0.5, 0.5, 0.0991], ["O", "2h", 0.5, 0.5, 0.3755], ["O", "4i", 0, 0.5, 0.2349]], "relaxed_in": "r²SCAN", "starting_structure": "a measured one from the Crystallography Open Database"}, "measured": ["The measured optical gap is 3.25 eV, with about 10% of Ba₃Nb₅O₁₅ in the sample, at an unstated temperature, by diffuse reflectance, on a powder, taken here to be of the form with space group P4/mmm (Ali et al., 2025).", "A measured optical gap includes the effect of vibrations, which usually narrow it, by as much as 1 eV in the widest gaps. The exciton's binding lowers it too, and only some calculations include that. It can lie above a calculated one where the gap is indirect or forbidden, or where it is read from a Tauc plot, which depends on the kind of transition that is assumed."], "ground_state": {"method": "r²SCAN", "program": "dft", "energy_above_hull_meV_per_atom": 0, "magnetic_order": "none"}, "notes_on_the_results": {"notes": ["Every transition is moved up by 0.90 eV, which makes the least direct gap 3.20 eV, as in HSE06. The band gap in HSE06 is 2.77 eV, and without phonons nothing is absorbed between the two.", "The transition across r²SCAN's least direct gap, at Γ, is forbidden or nearly so: its Kane energy 2|p|²/m is under 0.01 eV. The first transition at that point whose mean Kane energy is 1 eV or more lies 0.84 eV higher.", "Direct absorption that is under 1 per μm, but can still matter in a thick piece, begins at the least direct gap of 3.20 eV.", "Some polarisation reaches 1 per μm at 3.75 eV, and at 4.88 eV all of them do, a spread of 1.13 eV. By axis, it is first reached at 3.75 eV across c and 4.88 eV along c. In between, the strongest absorption falls back to 1.8 per μm, at 3.98 eV.", "Up to 10 eV, the mean ε₂, smoothed, has peaks of 6.0 at 6.6 eV and 4.8 at 9.7 eV.", "Sunlight (AM1.5G) offers 3.4 mA/cm² above the band gap of 2.77 eV, of which a film 500 nm thick on a mirror, with no reflection at its front, absorbs 0.1 by direct transitions. With only the radiative loss of a perfect absorber with that gap, a film's efficiency would be 0.2%. With so indirect a gap a real film also absorbs with a phonon's help, as silicon does, and could be far more efficient."]}, "run_times": {"this_property": ["HSE06 single point with band energies (16 atoms, 36 k-points, bands at 4 k-points): 24 s on 16 vCPUs (AMD EPYC).", "r²SCAN single point with independent-particle optics, 2 runs (16 atoms, 64 k-points): 14 s (1 k-point for the optics, 49 empty bands) and 5.8 min (77 empty bands) on 4 vCPUs (AMD EPYC).", "Together these used 31 vCPU-minutes."]}}